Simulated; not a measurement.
{"formula": "RbWSbO6", "space_group": "Ima2", "property": "band gap", "method": {"name": "HSE06, without phonons or spin–orbit coupling, but for the values that name the coupling", "program": "dft"}, "notes": ["HSE06's band edges were sought on its k-mesh, at points where the ground state's bands lie at or near their edges, and where its own levels pointed to a narrower gap. So a place that symmetry doesn't fix is usually taken from those bands, and is only rough.", "The change that spin–orbit coupling makes to the gap is from HSE06 made self-consistent with it.", "Coordinates of k are in the reciprocal axes of the conventional cell."], "values": {"band_gap_eV": 4.41, "gap_type": "indirect", "valence_top_at": "near k = (0.58, 0, 0)", "conduction_bottom_at": "Γ", "least_direct_gap_eV": 4.64, "least_direct_gap_at": "near k = (0.45, 0, 0)", "band_gap_with_spin_orbit_eV": 4.4, "least_direct_gap_with_spin_orbit_eV": 4.52}, "structure": {"cell": {"a": 7.186, "b": 10.182, "c": 7.456}, "sites": [["Rb", "4b", 0.25, 0.1349, 0], ["W", "4b", 0.25, 0.7401, 0.2355], ["Sb", "4a", 0, 0, 0.4554], ["O", "4b", 0.25, 0.0757, 0.4519], ["O", "4b", 0.25, 0.6835, 0.4611], ["O", "8c", 0.0634, 0.6273, 0.146], ["O", "8c", 0.0636, 0.6292, 0.7671]], "relaxed_in": "r²SCAN", "starting_structure": "a calculated one from the Materials Project"}, "ground_state": {"method": "r²SCAN", "program": "dft", "energy_above_hull_meV_per_atom": 0, "band_gap_eV": 3.39, "band_gap_with_spin_orbit_eV": 3.38, "magnetic_order": "none"}, "notes_on_the_results": {"on_the_method": {"known_error": "In our tests on 35 oxides of early transition metals to which it gave over 4 eV, HSE06's gap was always wider than the measured one, mostly an edge of absorption, by 1.0 eV on average."}}, "run_times": {"this_property": ["HSE06 single point with band energies, 2 runs (18 atoms): 29 s (3×3×3 k-mesh, bands at 7 k-points) and 35 s (16 k-points, bands at 2 k-points) on 16 vCPUs (Intel Xeon).", "HSE06+SOC single point with band energies (18 atoms, 16 k-points, bands at 2 k-points): 5.8 min on 16 vCPUs (Intel Xeon).", "Together these used 1.8 vCPU-hours."]}}